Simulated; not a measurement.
{"formula": "MnSO3", "space_group": "R-3", "property": "magnetocrystalline anisotropy and orbital moments", "method": {"name": "r²SCAN with spin–orbit coupling, in the projected form, by second variation, without the spins' canting", "program": "dft", "known_error": "On insulators with first-row d³ or high-spin d⁵ ions in our tests, it missed the measured anisotropy by up to 0.35 meV per magnetic atom. On eight of those in the DFT code, second variation missed by up to 0.13 meV, which was half of that crystal's measured value, and gave the wrong sign for one with a tiny anisotropy. r²SCAN has no unique form for spins that can tilt. On 60 random magnets with small cells, in the DFT code but with older PAW data and coarser k-meshes, the spin–orbit part in its multicollinear form, which we trust less, differed from the projected form's by a median of 21%, and had the other sign for 6."}, "notes": ["Spin–orbit coupling is added to the collinear state by second variation. In r²SCAN the spin moments within atomic spheres are Mn ±4.23 μB. This calculation leaves out the U, so its moments and gap differ from the ground state's. Without spin–orbit coupling, and on a rough k-mesh, the gap is about 3.6 eV.", "The anisotropy is for 0 K, and includes the dipolar energy.", "The remaining notes are on the crystal's structure and ground state.", "In our tests on oxides of divalent Mn or Ni, the gap in r²SCAN with a U was mostly too narrow, by up to 1.8 eV.", "r²SCAN+U can choose the wrong magnetic order, or give one to a crystal that really has none."], "caution": "Some of these results are doubtful; see the notes after them.", "structure": {"cell": {"a": 12.96, "c": 8.009}, "sites": [["Mn", "18f", 0.0458, 0.2704, 0.0895], ["S", "18f", 0.0148, 0.1707, 0.6951], ["O", "18f", 0.0136, 0.7335, 0.3664], ["O", "18f", 0.0343, 0.8548, 0.1243], ["O", "18f", 0.0897, 0.8488, 0.7211]], "relaxed_in": "r²SCAN+U (U = 1.7 eV on Mn)", "starting_structure": "a measured one from the Crystallography Open Database"}, "values": {"anisotropy_constant_MJ_per_m3": -0.07, "anisotropy_energy_meV_per_magnetic_atom": -0.028, "easy_plane_at_right_angles_to": "c", "direction_is_clear_of_the_known_error": false}, "ground_state": {"method": "r²SCAN+U", "program": "dft", "energy_above_hull_meV_per_atom": 89, "magnetic_order": "antiferromagnetic"}, "notes_on_the_results": {"notes": ["In the calculated order, spins are opposed in all of the Mn–Mn pairs at 3.41 Å and in all at 3.55 Å. The real crystal's pattern can be another.", "The spins come out lying in the plane at right angles to c. Along c they cost 0.0283 meV per magnetic atom more, so K = −0.070 MJ/m³. K is less than semilocal functionals usually miss by in an insulator, so which direction is easier isn't settled.", "In meV per magnetic atom, the energy along a less that along c is made of −0.0035 from spin–orbit coupling in second variation and −0.0248 from the dipolar fields between the atoms (without a sample's shape). Half the change in each element's spin–orbit energy is Mn −0.0037, S +0.0001, O +0.0000. That splits what two elements cause together equally between them, and would add up to the first part if second order were exact.", "Orbital moments projected on orthogonalised (Löwdin) atomic orbitals are all under 0.002 μB.", "The dipolar part is summed over the spin density of the run without spin–orbit coupling. It leaves out each atom's field on itself, taking an atom to be all the points that lie nearest to it. With touching spheres as the atoms, it would be −0.0252 meV per magnetic atom, in place of −0.0248.", "In its projected form, r²SCAN sees the spin density only along the direction that is being tested, so a tilt of the spins away from that direction has no exchange field. Symmetry lets the spins cant when they lie along some of these directions. The projected form leaves out the energy of that canting, which can exceed the whole anisotropy, and reverse its sign. Second variation in the multicollinear form, which includes canting but can also give an ion a false anisotropy, above all one of spin ½, would make the whole energy along a less that along c −0.0299 meV per magnetic atom, in place of −0.0283.", "The finest k-mesh has 216 points, with a smearing of 0.05 eV. The directions are compared by their free energies at that smearing. The PAW data and the cutoff, of 594 eV, are the defaults of the DFT code."]}, "run_times": {"this_property": ["r²SCAN single point (60 atoms, 3×3×3 k-mesh, spin-polarised): 21 s on 16 vCPUs (Intel Xeon).", "NumPy and SciPy, dipolar sum over the spin density: 31 s on 16 vCPUs (Intel Xeon).", "r²SCAN single point with force-theorem magnetic anisotropy, continued from the converged state, 2 runs (60 atoms, 3×3×3 k-mesh, 6×6×6 k-mesh for the non-self-consistent bands, spin-polarised): 5.9 to 7.9 min each on 16 vCPUs (Intel Xeon).", "Together these used 3.9 vCPU-hours."]}}